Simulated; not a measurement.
{"formula": "CaZrTi2O7", "space_group": "C2", "property": "band gap", "method": {"name": "HSE06, without phonons or spin–orbit coupling, but for the values that name the coupling", "program": "dft"}, "notes": ["HSE06's band edges were sought on its k-mesh, at points where the ground state's bands lie at or near their edges, and where its own levels pointed to a narrower gap. So a place that symmetry doesn't fix is usually taken from those bands, and is only rough.", "Coordinates of k are in the reciprocal axes of the conventional cell."], "caution": "The crystal's structure or ground state is in some doubt; see the notes after the results.", "values": {"band_gap_eV": 5.43, "gap_type": "indirect", "valence_top_at": "zone-boundary point k = (0, 1, 0)", "conduction_bottom_at": "near k = (0.09, 0, −0.3)", "least_direct_gap_eV": 5.56, "least_direct_gap_at": "near k = (0.06, 0, 0.23)", "band_gap_with_spin_orbit_eV": 5.41}, "structure": {"cell": {"a": 6.694, "b": 9.111, "c": 5.161, "beta": 100.73}, "sites": [["Ca", "2a", 0, 0, 0], ["Zr", "2a", 0, 0.6177, 0], ["Ti", "4c", 0.2448, 0.3016, 0.4041], ["O", "2b", 0, 0.2728, 0.5], ["O", "4c", 0.079, 0.7988, 0.2736], ["O", "4c", 0.2043, 0.4734, 0.2134], ["O", "4c", 0.245, 0.6413, 0.8006]], "relaxed_in": "r²SCAN", "starting_structure": "a calculated one from the Open Quantum Materials Database"}, "ground_state": {"method": "r²SCAN", "program": "dft", "energy_above_hull_meV_per_atom": 58, "band_gap_eV": 4.2, "magnetic_order": "none"}, "notes_on_the_results": {"notes": ["The gap with spin–orbit coupling is HSE06's, less the 0.02 eV that the coupling takes from the gap in r²SCAN on this structure.", "The remaining notes are on the crystal's structure and ground state.", "The crystal lies 58 meV per atom above another structure of this formula, one from the Materials Project in space group P-1."], "on_the_method": {"known_error": "In our tests on 35 oxides of early transition metals to which it gave over 4 eV, HSE06's gap was always wider than the measured one, mostly an edge of absorption, by 1.0 eV on average."}}, "run_times": {"this_property": ["HSE06 single point with band energies (11 atoms, 36 k-points, bands at 11 k-points): 17 s on 16 vCPUs (AMD EPYC).", "r²SCAN+SOC single point with band energies (11 atoms, 64 k-points, with a search for the band edges over many further k-points): 27 s on 16 vCPUs (AMD EPYC).", "Together these used 12 vCPU-minutes.", "Of these, the runs added for a study of the band edges with spin–orbit coupling (methods run: r²SCAN+SOC) used 7.2 vCPU-minutes.", "A calculation may also rest on runs that weren't added for it."]}}